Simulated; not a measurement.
{"formula": "CoP", "space_group": "Pnma", "property": "a first look at the mean thermal expansion and, from orthorhombic up, each axis's", "method": {"name": "quasi-harmonic phonons in a learned potential, starting from the crystal as relaxed in r²SCAN", "program": "the learned potential PET-OMat", "settings": {"potential": "PET-OMat"}, "run_in": "PET-OMat", "by_quantity": ["bulk modulus: PET-OMat, Reuss's bound at 300 K, on a structure that the potential relaxed and DFT didn't", "Grüneisen parameter: PET-OMat, quasi-harmonic to first order, on a structure that the potential relaxed and DFT didn't, at 300 K", "heat capacity: PET-OMat, quasi-harmonic to first order, at constant pressure, on a structure that the potential relaxed and DFT didn't, at 300 K", "linear thermal expansion: PET-OMat, quasi-harmonic to first order, on a structure that the potential relaxed and DFT didn't, at 300 K; a mean over directions"], "in_general": "The potential, not DFT, relaxes the crystal, whose phonons are calculated with it pulled and pushed. Grüneisen's relation gives the expansion, at the volume of 0 K. A potential's phonons can change erratically with strain. Which axis expands most is often wrong. The potential gives the forces and stresses. Our own scripts relax the crystal and take its compliance and force constants by finite differences, phonopy interpolates those, and the scripts sum over the modes.", "caveats": ["The phonons are on a dense mesh, with the crystal pulled and pushed a little. The axes are those of its cell in Pnma, with a = 5.06, b = 3.28 and c = 5.53 Å. The values along them are very unsure: the length of our pulls alone can part two equivalent directions by 10 × 10⁻⁶/K, as it did when hcp Zr was treated as orthorhombic. It leaves out electrons, spins, defects, melting and other changes of phase, and any anharmonicity beyond the modes' shift with strain.", "This first-order formula was chosen here over the full quasi-harmonic one because it matched measured expansions better, and this crystal may have been among those compared."]}, "structure": {"cell": {"a": 5.004, "b": 3.259, "c": 5.546}, "sites": [["Co", "4c", -0.0015, 0.25, 0.2014], ["P", "4c", 0.1923, 0.25, 0.581]], "relaxed_in": "r²SCAN", "starting_structure": "a measured one from the Crystallography Open Database"}, "values": {"mean_linear_thermal_expansion_at_300_K_by_a_learned_potential_in_10⁻⁶/K": 11.1, "mean_linear_thermal_expansion_from_300_to_1000_K_by_a_learned_potential_in_10⁻⁶/K": null, "mean_Grüneisen_parameter_at_300_K_by_a_learned_potential": 1.93, "thermal_pressure_coefficient_at_300_K_by_a_learned_potential_in_MPa/K": 6.03, "Reuss_bulk_modulus_at_300_K_by_a_learned_potential_in_GPa": "178.0 (and 185.4 at 0 K without vibrations)", "heat_capacity_at_constant_pressure_at_300_K_by_a_learned_potential_in_J/(K·mol_of_atoms)": 22.1, "thermal_expansion_along_a_at_300_K_by_a_learned_potential_in_10⁻⁶/K": 9.9, "thermal_expansion_along_b_at_300_K_by_a_learned_potential_in_10⁻⁶/K": 5.0, "thermal_expansion_along_c_at_300_K_by_a_learned_potential_in_10⁻⁶/K": 18.3}, "notes_on_the_results": {"notes": ["Thermal expansion, quasi-harmonic to first order, in the learned potential PET-OMat, which learned PBE. The potential itself relaxed the crystal, to 11.47 Å³ per atom, and every value here is for that structure, which DFT didn't relax. The phonons are on a dense mesh, with the crystal pulled and pushed a little. The axes are those of its cell in Pnma, with a = 5.06, b = 3.28 and c = 5.53 Å. The values along them are very unsure: the length of our pulls alone can part two equivalent directions by 10 × 10⁻⁶/K, as it did when hcp Zr was treated as orthorhombic. It leaves out electrons, spins, defects, melting and other changes of phase, and any anharmonicity beyond the modes' shift with strain. PET-OMat takes no spins as input, and learned mostly from parallel ones.", "At 300 K the mean linear coefficient is 11.1 × 10⁻⁶/K: 9.9 along a, 5.0 along b and 18.3 along c. The mean coefficient is 5.0 at 100 K, 9.5 at 200 K, 11.7 at 400 K, 12.1 at 500 K and 12.4 at 700 K. By 1000 K its length along an axis has changed by over 1.7%, beyond which this first-order theory isn't trusted. At face value, and if the crystal stays solid, it gives an average of 12.2 from 300 to 1000 K, which isn't counted as a result. The modes and the stiffness are kept as at 0 K, so a real crystal's coefficient usually rises further when hot.", "At 300 K the coefficient is the mean Grüneisen parameter, 1.93, times the heat capacity, 3.12 J/(K cm³), over three times the bulk modulus, 181.4 GPa by Reuss's bound, all at the volume that zero-point motion gives at 0 K. The first two multiply to the thermal pressure coefficient, by which the pressure rises at fixed volume: 6.03 MPa/K.", "The lowest third of the modes, at 156 cm⁻¹ on average and with 82% of their kinetic energy on Co, have a Grüneisen parameter of 1.89, and add 4.0 × 10⁻⁶/K to the mean coefficient. For the middle third (261 cm⁻¹, 52% on Co) those are 2.16 and 4.2, and for the highest (367 cm⁻¹, 84% on P) 1.72 and 2.9.", "If the cell were held, the thermal pressure would grow by 6.20 along a, 4.96 along b and 7.13 along c, in MPa/K. The compliances that turn that into strain, at the volume of 0 K, are S₁₁ = 4.57, S₂₂ = 5.89, S₃₃ = 4.64, S₁₂ = −2.09, S₁₃ = −1.13 and S₂₃ = −1.58 per TPa.", "Zero-point motion changes the static crystal's volume by +0.70%, and warming to 300 K by a further +0.59%. That takes the bulk modulus from the static crystal's 185.4 GPa to 178.0. The heat capacity at 300 K is 21.7 J/(K·mol of atoms) at constant volume, and 22.1 at constant pressure."]}, "run_times": {"this_calculation": ["The learned potential PET-OMat, relaxation (8 atoms): 12 s on 4 vCPUs (Intel Xeon).", "The learned potential PET-OMat, relaxation, and quasi-harmonic phonons in supercells (8-atom unit cell): 63 s on 4 vCPUs (Intel Xeon).", "Together these used 5.0 vCPU-minutes."]}}